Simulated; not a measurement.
{"formula": "CsTl2ScF6", "space_group": "P2_1/c", "property": "electric field gradients and quadrupole couplings", "method": {"name": "r²SCAN", "program": "dft", "known_error": "In our tests on 74 crystals, 83 quadrupole couplings of various elements lay typically 10% from the measured ones, and within 25% four times in five, though small ones can be far off."}, "notes": ["The gradients are for atoms at rest. Vzz is the tensor's principal value of largest size. A coupling is the size of eQVzz/h, for the isotope's tabulated quadrupole moment Q (Stone, IAEA, INDC(NDS)-0833, 2021). A site's number counts its element's sites in the structure's order.", "Spin–orbit coupling is left out, which can move the gradients at and beside Tl. In our tests it moved some heavy elements' by next to nothing, and Bi's in Bi₂Se₃ by over half.", "We haven't compared a gradient at Tl with measurement, so the known error doesn't cover it.", "The remaining notes are on the crystal's structure and ground state.", "The gap of a halide in r²SCAN is typically 25 to 35% too narrow, by our tests.", "With spin–orbit coupling a gap in r²SCAN is usually too narrow, so it needn't be nearer the real one than the gap without."], "caution": "Some of these results are doubtful; see the notes after them.", "structure": {"cell": {"a": 6.143, "b": 7.179, "c": 11.121, "beta": 123.53}, "sites": [["Cs", "2a", 0, 0, 0], ["Tl", "4e", 0.2216, 0.0322, 0.7307], ["Sc", "2d", 0.5, 0, 0.5], ["F", "4e", 0.2053, 0.1379, 0.4944], ["F", "4e", 0.2447, 0.7128, 0.9005], ["F", "4e", 0.3935, 0.1048, 0.3058]], "relaxed_in": "r²SCAN", "starting_structure": "a calculated one from the Alexandria database"}, "values": {"sites": {"Cs": {"Vzz_1e21_V_per_m2": -12.1, "asymmetry": 0.35, "isotope": "133Cs", "quadrupole_coupling_size_MHz": 1.0, "highest_NQR_line_MHz": 0.212}, "Tl": {"Vzz_1e21_V_per_m2": -2.6, "asymmetry": 0.72}, "Sc": {"Vzz_1e21_V_per_m2": 1.31, "asymmetry": 0.64, "Vzz_axis": "at 66° to its shortest bond (to F)", "isotope": "45Sc", "quadrupole_coupling_size_MHz": 6.97, "highest_NQR_line_MHz": 1.43}, "F1": {"Vzz_1e21_V_per_m2": -1.63, "asymmetry": 0.85}, "F2": {"Vzz_1e21_V_per_m2": -1.85, "asymmetry": 0.91}, "F3": {"Vzz_1e21_V_per_m2": -1.85, "asymmetry": 0.87}}}, "ground_state": {"method": "r²SCAN", "program": "dft", "energy_above_hull_meV_per_atom": 21, "magnetic_order": "none"}, "notes_on_the_results": {"notes": ["Where the asymmetry is near 1, Vzz's sign and axis say little."]}, "run_times": {"this_property": ["r²SCAN single point with electric field gradients (20 atoms, 96 k-points): 5 s on 16 vCPUs (AMD EPYC)."]}}